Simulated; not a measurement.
{"formula": "Ba2Sr", "space_group": "Immm", "property": "magnetic ground state among collinear orders", "method": {"name": "r²SCAN", "program": "dft", "known_error": "On metals with no moment on V to Ni or in an f shell in our tests, it told rightly whether a magnet has a net moment or is an antiferromagnet in 4 of 7, gave moments to 7 of 18 that have no magnetic order, and made weak magnets' moments several times too large. Its competing phases and elements may have used any of our builds. Put on one zero, their energies agreed within 0.13 meV per atom in nine of ten, but about one magnetic run in fifty ended in another state."}, "notes": ["The moments are spins alone, and a site's is that within a sphere whose radius is about 0.4 of its atom's shortest bond.", "The polarisation is averaged over about 0.1 eV."], "caution": "Some of these results are doubtful; see the notes after them.", "structure": {"cell": {"a": 4.309, "b": 6.823, "c": 12.968}, "sites": [["Ba", "4i", 0, 0, 0.3328], ["Sr", "2a", 0, 0, 0]], "relaxed_in": "r²SCAN", "starting_structure": "a calculated one from the Alexandria database"}, "values": {"magnetic_order": "ferromagnetic", "kind_of_order_is_decided_in_this_method": false, "net_moment_μB_per_formula_unit": 0.08, "magnetisation_T": 0.005, "site_moments_μB": {"Ba": 0.07}, "spin_polarisation_at_fermi_level_percent": 52, "list_of_orders": [{"order": "parallel spins", "energy_meV_per_magnetic_atom": 0}, {"order": "no moments", "energy_meV_per_magnetic_atom": 41}]}, "ground_state": {"method": "r²SCAN", "program": "dft", "energy_above_hull_meV_per_atom": 22}, "notes_on_the_results": {"notes": ["By their coarse meshes of k-points, the list's energies can be several meV off.", "The magnetic order is undecided, since a rougher run with opposed spins, which are slight within the atomic spheres, ended near or below parallel spins and wasn't followed up. The values are for the lowest of the other states. DFT often gives a metal weak moments that the real one lacks, so this one's may not be real.", "No state is clearly lower than this one, of those found from seven collinear starts. The list's distances and energies, per Ba, are from rougher runs with fewer k-points, on the structure relaxed from parallel spins. One rougher run, whose opposed spins are slight within the atomic spheres, ended 0.5 meV per Ba above parallel spins, and isn't counted among the other states. So parallel spins may lead by less or not at all."]}}